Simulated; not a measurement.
{"formula": "Ba2MgIn3Al4", "space_group": "P-4m2", "property": "relaxed structure and formation energy", "method": {"name": "r²SCAN", "program": "dft", "known_error": "On alloys and other crystals with few anions or none in our tests, it missed measured formation enthalpies by 0.05 eV per atom and volumes by 1.5% on average. Its competing phases and elements may have used any of our builds. Put on one zero, their energies agreed within 0.13 meV per atom in nine of ten, but about one magnetic run in fifty ended in another state."}, "notes": ["A learned potential took the relaxation's first steps, and DFT finished it. No distortion of lower symmetry was looked for, except any that an order of spins or orbitals brings, so the crystal may be unstable against one.", "The hull is built from a list of measured and predicted phases of these elements, in the same method. Most of those were relaxed by a learned potential and then loosely by DFT, which in a few left the potential's cell as it was.", "The states at the Fermi level are averaged over about 0.1 eV.", "A label such as In1 counts that element's sites, in the structure's order.", "Our list of phases has no other structure of this formula, so none was compared."], "values": {"formation_energy_eV_per_atom": -0.344, "energy_above_hull_meV_per_atom": 46, "cohesive_energy_eV_per_atom": 3.08, "band_gap_eV": 0.0, "states_at_fermi_level_per_eV_per_atom": 0.26, "unenhanced_sommerfeld_coefficient_mJ_per_K2_per_mol_of_atoms": 0.6, "density_g_per_cm3": 4.7, "volume_Å3_per_atom": 26.56, "magnetic_order": "none", "dimensions_of_bonding": 3, "is_polar": false, "nearest_neighbours_Å": {"In–Al": 2.76, "Mg–Al": 2.86, "Ba–In": 3.61}, "neighbours": {"Ba": "6 In (4 at 3.61 and 2 at 3.84 Å), 8 Al (4 at 3.63 and 4 at 3.74 Å) and 2 Mg at 3.84 Å", "Mg": "4 Al at 2.86 Å, 4 In at 3.35 Å and 4 Ba at 3.84 Å [distorted cuboctahedron]", "In1": "4 Al at 2.86 Å, 4 Mg at 3.35 Å and 4 Ba at 3.84 Å [distorted cuboctahedron]", "In2": "5 Al (1 at 2.76 and 4 at 2.83 Å) and 4 Ba at 3.61 Å", "Al1 and Al2": "4 In at 2.83 Å, 4 Al at 3.35 Å and 4 Ba at 3.74 Å [distorted cuboctahedron]", "Al3": "3 In (1 at 2.76 and 2 at 2.86 Å), 2 Mg at 2.86 Å and 4 Ba at 3.63 Å"}, "lowest_mixture_of_other_formulas": [{"formula": "BaAl4", "space_group": "I4/mmm", "share_of_atoms": 0.5, "formation_energy_eV_per_atom": -0.28, "structure_is_from": "the Materials Project"}, {"formula": "BaMgIn3", "space_group": "I-4m2", "share_of_atoms": 0.5, "formation_energy_eV_per_atom": -0.5, "structure_is_from": "the Materials Project"}], "energy_above_that_mixture_meV_per_atom": 46}, "structure": {"cell": {"a": 4.732, "c": 11.861}, "sites": [["Ba", "2g", 0, 0.5, 0.2553], ["Mg", "1a", 0, 0, 0], ["In", "1b", 0.5, 0.5, 0], ["In", "2g", 0, 0.5, 0.6315], ["Al", "1c", 0.5, 0.5, 0.5], ["Al", "1d", 0, 0, 0.5], ["Al", "2g", 0, 0.5, 0.8643]], "relaxed_in": "r²SCAN", "before_relaxation": {"source": "a calculated one from the Alexandria database", "space_group": "P-4m2", "cell": {"a": 4.754, "c": 11.889}, "sites": [["Ba", "2g", 0, 0.5, 0.2537], ["Mg", "1a", 0, 0, 0], ["In", "1b", 0.5, 0.5, 0], ["In", "2g", 0, 0.5, 0.6318], ["Al", "1c", 0.5, 0.5, 0.5], ["Al", "1d", 0, 0, 0.5], ["Al", "2g", 0, 0.5, 0.8649]]}}, "notes_on_the_results": {"notes": ["The formation energy is relative to bcc Ba, hcp Mg, tetragonal In and fcc Al.", "No moments survive from a start with parallel spins."]}, "run_times": {"relaxation_and_ground_state": ["The learned potential PET-MAD, first guess at the structure, which DFT may not use (10 atoms): 14 s on 4 vCPUs (AMD EPYC).", "r²SCAN single point, 4 runs (10 atoms): from 11 s (128 k-points, light settings) to 25 s (384 k-points) on 4 vCPUs (AMD EPYC), summing to 77 s.", "r²SCAN relaxation, 2 runs (10 atoms, 5 steps): 11 s (144 k-points) and 14 s (384 k-points) on 16 vCPUs (AMD EPYC).", "r²SCAN single point with band energies (10 atoms, 196 k-points, bands at 104 k-points): 10 s on 16 vCPUs (AMD EPYC).", "Together these used 15 vCPU-minutes."]}}